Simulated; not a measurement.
{"formula": "C18H12Br2S4", "space_group": "P2_1/c", "property": "refractive index and optical absorption", "method": {"name": "r²SCAN+rVV10 by independent particles, moved to HSE06's gap, without excitons, local fields, phonons or spin–orbit coupling", "program": "dft", "known_error": "In our tests on three crystals of molecules or rare-gas atoms the refractive index was 6 to 9% too high, partly because their relaxed cells are denser than the measured ones."}, "notes": ["Local fields, which are strong in a molecule or a molecular ion, would lower the index most along its bonds, and can halve the birefringence.", "The onsets rest on HSE06's gap, which is too narrow in such crystals, and leave out excitons, which lower a real edge and so take back much of that error, or reverse it. In our two tests, that gap lay 0.3 and 0.4 eV above the measured edge of absorption.", "Coordinates of k are in the reciprocal axes of the conventional cell."], "caution": "The crystal's structure or ground state is in some doubt; see the notes after the results.", "values": {"refractive_index_at_long_wavelengths": 2.1, "electronic_permittivity": 4.42, "refractive_index_at_589_nm": 2.52, "refractive_index_at_589_nm_by_polarisation": {"nearly perpendicular to the ab plane": 2.03, "along b": 2.7, "at 10° from a": 2.84}, "birefringence_at_long_wavelengths": 0.294, "birefringence_at_589_nm": 0.814, "abbe_number": null, "onset_of_direct_absorption_at_1_per_μm_eV": 2.48, "onset_above_band_gap_eV": 0.24, "onset_of_direct_absorption_at_10_per_μm_eV": 2.5, "direct_absorption_at_589_nm_per_μm": 0, "efficiency_of_an_ideal_solar_cell_0.5_μm_thick_by_direct_absorption_percent": 8.3}, "structure": {"cell": {"a": 7.017, "b": 10.275, "c": 13.036, "beta": 107.88}, "sites": [["C", "4e", 0.0381, 0.0548, 0.4785], ["C", "4e", 0.0614, 0.2401, 0.3803], ["C", "4e", 0.0632, 0.6432, 0.099], ["C", "4e", 0.2603, 0.2278, 0.4415], ["C", "4e", 0.2654, 0.5905, 0.5294], ["C", "4e", 0.3083, 0.7415, 0.3832], ["C", "4e", 0.3618, 0.544, 0.6299], ["C", "4e", 0.3848, 0.6773, 0.4909], ["C", "4e", 0.4263, 0.194, 0.936], ["H", "4e", 0.0083, 0.1807, 0.8239], ["H", "4e", 0.1134, 0.5655, 0.4835], ["H", "4e", 0.1771, 0.6894, 0.3335], ["H", "4e", 0.2235, 0.6391, 0.138], ["H", "4e", 0.2639, 0.6575, 0.8903], ["H", "4e", 0.4207, 0.743, 0.3407], ["S", "4e", 0.2905, 0.0931, 0.5253], ["S", "4e", 0.3994, 0.1035, 0.8196], ["Br", "4e", 0.2588, 0.0675, 0.2136]], "relaxed_in": "r²SCAN+rVV10", "starting_structure": "a measured one from the Crystallography Open Database"}, "ground_state": {"method": "r²SCAN+rVV10", "program": "dft", "energy_above_hull_meV_per_atom": 194, "magnetic_order": "none"}, "notes_on_the_results": {"notes": ["Every transition is moved up by 0.52 eV, which makes the least direct gap 2.48 eV, as in HSE06. The band gap in HSE06 is 2.24 eV, and without phonons nothing is absorbed between the two.", "The transition across r²SCAN+rVV10's least direct gap, at a point near k = (0.33, 0.22, 0), is weak: its Kane energy 2|p|²/m is 0.42 eV, as a mean over polarisations. The first transition at that point whose mean Kane energy is 1 eV or more lies 0.12 eV higher. But absorption is strong just above that gap, so the transition across the least direct gap doesn't describe the edge.", "The polarisations' onsets lie close together: their spread, from where one reaches 1 per μm to where all do, is 0.06 eV.", "Up to 9 eV, the mean ε₂, smoothed by 0.1 eV, has 6 peaks, of which the lowest in energy and the most prominent are 14 at 2.6 eV, 2.2 at 4.2 eV, 2.2 at 4.9 eV and 3.9 at 8.7 eV.", "The mean index rises by 2.4207 from 656 to 486 nm, for an Abbe number of 0.6, which doesn't count, since the crystal absorbs at or near those wavelengths.", "The mean indices, the absorption, its onsets and the efficiency are from n and k averaged over the three principal polarisations, whose permittivities are the eigenvalues of the complex tensor. The electronic permittivity is the mean of those eigenvalues in the static limit, and so needn't be the mean index squared.", "Sunlight (AM1.5G) offers 10.0 mA/cm² above the band gap of 2.24 eV, of which a film 500 nm thick on a mirror, with no reflection at its front, absorbs 4.7 by direct transitions. With only the radiative loss of a perfect absorber with that gap, a film's efficiency would be 8.3%.", "At photon energies where a polarisation has a negative ε₁ and an ε₂ under 0.05, it reflects light and hardly absorbs it, so its k counts as zero in the absorption, the onsets and the efficiency. That holds for a uniform film, and for these smeared lines, which have no far tails. Lines with tails could absorb much of that light, and so could a film of very fine grains, unless all three ε₁ are negative. Counting that k would raise the efficiency from 8.3 to 11.2%. Part of the solar current comes from photon energies at which a polarisation has a negative ε₁, and a flat face would reflect over 90% of its light. Leaving those k out would lower the efficiency from 8.3 to 7.3%.", "The remaining notes are on the crystal's structure and ground state.", "Its volume ends 5% smaller than in the measured structure from which it began. The calculation leaves out thermal and zero-point expansion.", "In our tests on crystals of molecules, so narrow a gap in r²SCAN+rVV10 was typically 25 to 40% narrower than HSE06's, which may itself be too narrow."]}, "run_times": {"this_property": ["HSE06 single point with band energies (72 atoms, 12 k-points, bands at 7 k-points): 55 s on 32 vCPUs (Intel Xeon).", "r²SCAN+rVV10 single point with independent-particle optics (72 atoms, 24 k-points, 320 bands, k·p interpolation between the k-points): 84 s on 16 vCPUs (Intel Xeon).", "r²SCAN+rVV10 single point with independent-particle optics (72 atoms, 24 k-points, 1 k-point for the optics, 98 empty bands): 68 s on 16 vCPUs (Intel Xeon).", "Together these used 70 vCPU-minutes."]}}